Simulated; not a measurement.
{"formula": "MnWO3F2", "space_group": "Cmcm", "property": "electric field gradients and quadrupole couplings", "method": {"name": "r²SCAN+U (U = 1.7 eV on Mn and 3 eV on W)", "program": "dft", "known_error": "In our tests on 74 crystals, none a known magnet or with a U, 83 quadrupole couplings lay typically 10% from the measured ones, but small ones can be far off, and in four salts with nearly degenerate d orbitals Fe's Mössbauer splittings were mostly 1.6 to 3 times too large."}, "notes": ["The gradients are for atoms at rest. Vzz is the tensor's principal value of largest size. A coupling is the size of eQVzz/h, for the isotope's tabulated quadrupole moment Q (Stone, IAEA, INDC(NDS)-0833, 2021). A site's number counts its element's sites in the structure's order.", "Spin–orbit coupling is left out, which can move the gradients at and beside W. In our tests it moved some heavy elements' by next to nothing, and Bi's in Bi₂Se₃ by over half.", "We haven't compared a gradient at W with measurement, so the known error doesn't cover it.", "The gradients are those of the magnetic state, whose order, uneven filling of the orbitals or slight distortion can give a site a gradient or an asymmetry that the structure's symmetry forbids. Where it makes a site's atoms differ, the largest is given. An NQR line leaves out the hyperfine field of that order, which would split it.", "The remaining notes are on the crystal's structure and ground state.", "In our tests on oxides of divalent Mn or Ni, the gap in r²SCAN with a U was mostly too narrow, by up to 1.8 eV.", "r²SCAN+U can choose the wrong magnetic order, or give one to a crystal that really has none."], "caution": "Some of these results are doubtful; see the notes after them.", "structure": {"cell": {"a": 3.668, "b": 10.369, "c": 9.787}, "sites": [["Mn", "4a", 0, 0, 0], ["W", "4c", 0, 0.2737, 0.25], ["O", "4c", 0, 0.8194, 0.25], ["O", "8f", 0, 0.1667, 0.112], ["F", "8f", 0, 0.4331, 0.111]], "relaxed_in": "r²SCAN+U (U = 1.7 eV on Mn and 3 eV on W)", "starting_structure": "a calculated one from the Open Quantum Materials Database"}, "values": {"sites": {"Mn": {"Vzz_1e21_V_per_m2": -7.58, "asymmetry": 0.76, "Vzz_axis": "towards a neighbouring O", "isotope": "55Mn", "quadrupole_coupling_size_MHz": 60.5, "highest_NQR_line_MHz": 16.7}, "W": {"Vzz_1e21_V_per_m2": 15.7, "asymmetry": 0.78}, "O1": {"Vzz_1e21_V_per_m2": 6.4, "asymmetry": 0.09, "isotope": "17O", "quadrupole_coupling_size_MHz": 3.96, "highest_NQR_line_MHz": 1.19}, "O2": {"Vzz_1e21_V_per_m2": -2.23, "asymmetry": 0.09, "isotope": "17O", "quadrupole_coupling_size_MHz": 1.38, "highest_NQR_line_MHz": 0.414}, "F": {"Vzz_1e21_V_per_m2": -6.25, "asymmetry": 0.89}}}, "ground_state": {"method": "r²SCAN+U", "program": "dft", "energy_above_hull_meV_per_atom": 0, "magnetic_order": "antiferromagnetic"}, "notes_on_the_results": {"notes": ["By Löwdin's projections, Mn's d orbitals hold 5.16 electrons, and dxy + dx²−y² − (dxz + dyz)/2 − dz² is −0.03, with z along the axis of Vzz. These counts move charge from anions to cations, so they compare only between sites with like neighbours, and to about 0.03 electron. A positive imbalance makes Vzz more positive, but uneven p orbitals, which aren't counted, often outweigh it.", "Where the asymmetry is near 1, Vzz's sign and axis say little.", "The remaining notes are on the crystal's structure and ground state.", "The crystal's relaxation began in space group P2_1/m with 14 atoms in the primitive cell, and ended within 0.03 Å of the higher symmetry of space group Cmcm."]}, "run_times": {"this_property": ["r²SCAN+U single point with electric field gradients (28 atoms, 96 k-points, spin-polarised): 25 s on 16 vCPUs (AMD EPYC).", "r²SCAN+U single point (28 atoms, 96 k-points, spin-polarised): 50 s on 16 vCPUs (AMD EPYC).", "Together these used 20 vCPU-minutes."]}}